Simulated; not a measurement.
{"material": "amorphous SiO₂/largely crystalline HfO₂ with an oxide layer of 50% Nb and 50% Ti", "family": "dipole layers between amorphous silica and largely crystalline hafnia", "design": {"dopant": "Nb", "codopant": "Ti", "share": 50}, "added_cations_1e14_per_cm2": {"Nb": 3.63, "Ti": 3.63}, "method": "Learned potentials made this structure. NEP89 quenched the two films, and PET-MAD relaxed them, and then, with every mass set to 25 u, melted the middle of the stack at 5000 K, held it at 3200 K for 4.5 ps, cooled it to 1400 K in 9 ps and then to 100 K, and relaxed it. r²SCAN at 500 eV (PAW, Γ point, dipole correction) then relaxed it for up to 12 steps, towards 0.12 eV/Å. Atoms tagged 0 stayed where the potentials put them, and those tagged 2 moved as one body. The undoped stacks' and crystalline oxides' values were calculated beforehand in the DFT code, with the same PAW files. A threshold shift is the vacuum step of a blank, which is the same stack with a layer of HfO₂, less this stack's.", "check_against_measurements": "This method missed its check: for six elements, differences between mean shifts were 0.32 V off, where 0.25 was allowed and predicting no change gives 0.44. That supports a large change's direction, and not its size. The other quantities are unchecked. No measured shift was compared for Nb. Measured with Ti alone, in other stacks: about +0.25 V for 1 nm of its oxide (Maeng et al., Applied Physics Letters 96, 082905, 2010).", "limits": "There is no silicon channel, gate metal or fixed charge, and the layer was put at the interface by hand. The potentials have no explicit long-range electrostatics. PET-MAD's energies favour large dipoles more than r²SCAN's do, so it probably exaggerates differences between layers. The slab's free faces can set its gap. The melt's height is fixed by an assumed volume for each oxide, which the added thickness mostly repeats.", "note": "This is one small glass. Its step scatters from glass to glass by 0.6 to 1.2 V, depending on the layer, so only the mean of many is a prediction. A state's shares are as the DFT code divides it among the atoms, and another division would give other shares.", "zero_of_the_shifts": "The blank only adds HfO₂ to HfO₂, which should shift nothing, yet its vacuum step lies 0.26 ± 0.05 V from that of the stack with no layer, for an unknown cause. So the zero of these shifts is unsure by about that much, and those from the blank were mostly more negative than the measured ones. This layer's mean shift is negative from the blank and positive from the stack with no layer, so the calculation doesn't show which way it moves a threshold.", "threshold_shift_of_all_cells_V": {"mean": -0.101, "standard_error": 0.06, "cells": 127, "mean_from_the_stack_with_no_layer": 0.162}, "r2SCAN": {"vacuum_step_hafnia_less_silica_eV": -1.954, "slab_gap_eV": 3.299, "highest_filled_state_shares": {"Si": 0.0, "O": 0.95, "Hf": 0.04, "Nb": 0.0, "Ti": 0.0}, "lowest_empty_state_shares": {"Si": 0.0, "O": 0.3, "Hf": 0.05, "Nb": 0.59, "Ti": 0.06}, "threshold_shift_V": -0.188, "largest_force_left_eV_per_angstrom": 0.085, "dopants": {"Nb": {"effective_coordination_number": 4.58, "oxygen_bond_angstrom": 1.924, "share_of_its_oxygens_on_Si": 0.4, "share_of_its_oxygens_on_Hf": 0.6}, "Ti": {"effective_coordination_number": 4.42, "oxygen_bond_angstrom": 1.871, "share_of_its_oxygens_on_Si": 0.42, "share_of_its_oxygens_on_Hf": 0.53}}, "Si_O_Si_bridges": 39, "oxygens_on_one_Si": 18, "O_O_bonds": 0}, "structure_from_the_learned_potentials": {"cell_angstrom": [10.5, 10.5, 29.0], "elements": "Si Si O O O Si O Si Si O O Si O O Si O O O O O O Si O O Si Si Si Si O O O Si O O O O Si O Si O O O O O Si O O O Si O O Si O Si O O Si O O O Si O Si O O O O O Si O Si O Hf O Hf O O O O O O O O O Hf Hf Hf Hf O O O O O O O Hf Hf Hf O O O O O Hf Hf O O O O Hf O Hf O O O Hf O Hf Hf O Hf O O Hf O O O O Hf Hf Hf O Hf O O O O O Hf O Hf O O O O O Nb O O Nb O O O O O O O O Ti Ti Nb O O Ti O Ti O O O Nb", "tags": "11010011101110000100101101000010011000100000001101111100010111110011101111111111112121212122211211222122222122221212212212121221212111212111122211111111111111111111111111", "positions_angstrom": [[1.308, 9.075, 10.964], [5.61, 7.468, 9.308], [6.332, 1.3, 5.016], [2.057, 5.055, 9.65], [5.314, 8.679, 8.223], [4.929, 1.329, 5.87], [3.816, 1.082, 12.058], [7.74, 3.924, 10.416], [0.239, 8.3, 13.447], [9.841, 3.925, 6.743], [6.132, 4.156, 10.731], [8.137, 0.939, 11.698], [0.632, 3.78, 11.421], [1.359, 10.039, 5.262], [8.41, 9.022, 7.21], [3.289, 8.158, 5.443], [5.456, 6.79, 6.239], [2.35, 7.885, 11.356], [3.045, 9.826, 7.456], [9.927, 9.384, 6.781], [4.402, 6.479, 9.692], [8.284, 3.799, 7.205], [2.685, 2.491, 10.191], [4.273, 8.969, 13.206], [10.483, 0.13, 5.908], [9.554, 5.435, 15.281], [7.74, 1.018, 5.79], [6.879, 6.454, 6.934], [4.402, 2.863, 5.95], [0.426, 1.409, 6.778], [8.729, 0.874, 13.261], [3.821, 6.833, 6.222], [3.861, 0.31, 5.179], [4.711, 3.426, 12.88], [8.444, 5.172, 11.211], [8.003, 7.577, 6.605], [0.567, 2.962, 7.169], [3.082, 6.84, 7.7], [1.453, 3.561, 10.02], [7.867, 2.301, 6.777], [8.279, 9.181, 8.802], [9.19, 0.723, 5.037], [6.716, 6.516, 8.553], [3.444, 5.372, 5.595], [4.472, 10.071, 8.229], [1.948, 3.514, 6.595], [6.754, 0.092, 11.676], [4.268, 0.227, 9.688], [2.856, 9.693, 5.825], [6.947, 7.946, 13.238], [8.073, 2.462, 11.108], [3.299, 5.715, 8.845], [5.828, 8.153, 10.738], [4.526, 1.879, 13.247], [8.104, 3.951, 8.796], [0.556, 2.949, 8.787], [3.469, 4.04, 6.545], [1.909, 10.498, 10.539], [7.447, 10.14, 6.572], [0.005, 6.639, 15.81], [5.452, 4.647, 12.124], [7.422, 0.392, 15.824], [0.869, 4.14, 13.022], [1.871, 5.44, 13.057], [3.98, 4.497, 8.05], [5.157, 0.792, 7.403], [0.19, 8.645, 9.868], [9.145, 0.088, 10.758], [3.163, 0.994, 10.593], [7.414, 4.981, 6.509], [9.136, 9.077, 10.16], [8.45, 7.939, 11.085], [9.216, 3.977, 18.459], [2.291, 3.331, 16.589], [0.688, 8.414, 16.349], [4.791, 10.147, 16.365], [5.881, 5.269, 16.38], [7.407, 10.399, 18.738], [5.878, 2.676, 16.269], [2.396, 2.76, 20.339], [5.994, 2.207, 20.282], [9.214, 2.68, 20.314], [2.385, 9.527, 23.976], [7.267, 4.966, 18.892], [2.382, 2.843, 22.45], [5.878, 9.028, 17.82], [5.882, 8.092, 22.456], [3.442, 9.09, 15.198], [4.133, 6.689, 21.97], [2.009, 5.644, 19.084], [9.384, 9.523, 23.98], [7.632, 9.211, 22.163], [2.382, 1.467, 23.922], [9.634, 5.572, 19.576], [4.236, 6.765, 14.426], [4.135, 0.178, 23.547], [2.571, 3.779, 18.493], [4.014, 6.737, 19.694], [2.383, 6.717, 23.925], [0.633, 9.21, 22.16], [0.636, 6.69, 21.969], [4.212, 2.463, 18.341], [0.633, 3.96, 22.157], [5.883, 2.844, 22.45], [7.634, 0.176, 23.548], [2.381, 4.276, 23.976], [7.631, 6.691, 21.969], [0.538, 3.001, 18.528], [4.132, 1.44, 21.966], [7.633, 5.427, 23.549], [0.635, 1.439, 21.964], [9.383, 2.843, 22.45], [9.311, 8.006, 20.348], [5.884, 4.272, 23.979], [2.421, 7.87, 20.364], [4.133, 5.427, 23.551], [7.634, 1.439, 21.965], [5.843, 3.854, 17.89], [0.634, 5.426, 23.548], [9.384, 6.714, 23.923], [7.72, 6.683, 19.829], [4.133, 3.961, 22.162], [9.558, 0.23, 19.77], [9.383, 8.093, 22.454], [0.263, 8.166, 18.318], [4.136, 9.213, 22.159], [9.383, 1.463, 23.918], [9.279, 4.49, 16.578], [2.384, 8.093, 22.453], [0.676, 6.926, 19.829], [0.634, 0.178, 23.546], [4.943, 10.083, 19.251], [3.983, 1.124, 19.806], [6.217, 8.018, 15.918], [5.882, 9.521, 23.984], [2.586, 8.026, 16.557], [9.384, 4.274, 23.977], [9.643, 9.87, 16.972], [1.823, 1.917, 15.344], [7.724, 7.988, 18.278], [0.67, 1.486, 19.873], [5.884, 1.461, 23.917], [7.634, 3.961, 22.16], [5.88, 6.712, 23.925], [8.137, 6.085, 14.781], [4.628, 7.598, 18.108], [3.093, 6.84, 12.863], [6.498, 5.446, 13.058], [4.394, 4.88, 18.919], [6.198, 6.457, 15.013], [4.236, 5.722, 11.94], [10.245, 1.648, 15.559], [1.868, 10.31, 15.518], [7.676, 2.562, 18.268], [5.944, 1.252, 13.731], [9.935, 9.08, 14.642], [9.928, 7.005, 12.971], [1.561, 2.822, 13.634], [9.13, 9.283, 18.618], [5.906, 9.072, 12.284], [9.096, 0.345, 15.055], [1.725, 7.985, 14.073], [10.129, 4.525, 14.02], [5.696, 1.129, 15.548], [0.457, 9.402, 12.314], [8.218, 6.642, 12.351], [2.158, 0.385, 19.344], [3.764, 1.567, 14.673], [5.901, 7.444, 20.352], [7.682, 1.431, 19.796]]}, "structure_after_r2SCAN": {"cell_angstrom": [10.5, 10.5, 29.0], "elements": "Si Si O O O Si O Si Si O O Si O O Si O O O O O O Si O O Si Si Si Si O O O Si O O O O Si O Si O O O O O Si O O O Si O O Si O Si O O Si O O O Si O Si O O O O O Si O Si O Hf O Hf O O O O O O O O O Hf Hf Hf Hf O O O O O O O Hf Hf Hf O O O O O Hf Hf O O O O Hf O Hf O O O Hf O Hf Hf O Hf O O Hf O O O O Hf Hf Hf O Hf O O O O O Hf O Hf O O O O O Nb O O Nb O O O O O O O O Ti Ti Nb O O Ti O Ti O O O Nb", "tags": "11010011101110000100101101000010011000100000001101111100010111110011101111111111112121212122211211222122222122221212212212121221212111212111122211111111111111111111111111", "positions_angstrom": [[1.41, 9.069, 10.918], [5.619, 7.465, 9.293], [6.332, 1.3, 5.016], [2.063, 5.056, 9.636], [5.314, 8.679, 8.223], [4.929, 1.329, 5.87], [3.953, 1.148, 12.018], [7.83, 3.888, 10.415], [0.384, 8.236, 13.392], [9.841, 3.925, 6.743], [6.231, 4.095, 10.766], [8.318, 0.915, 11.677], [0.729, 3.746, 11.424], [1.359, 10.039, 5.262], [8.41, 9.022, 7.21], [3.289, 8.158, 5.443], [5.456, 6.79, 6.239], [2.483, 7.903, 11.324], [3.045, 9.826, 7.456], [9.927, 9.384, 6.781], [4.399, 6.498, 9.686], [8.284, 3.799, 7.205], [2.746, 2.496, 10.134], [4.466, 9.002, 13.151], [10.483, 0.13, 5.908], [9.771, 5.394, 15.249], [7.74, 1.018, 5.79], [6.879, 6.454, 6.934], [4.402, 2.863, 5.95], [0.426, 1.409, 6.778], [8.956, 0.84, 13.219], [3.821, 6.833, 6.222], [3.861, 0.31, 5.179], [4.805, 3.464, 12.951], [8.564, 5.139, 11.172], [8.003, 7.577, 6.605], [0.567, 2.962, 7.169], [3.082, 6.84, 7.7], [1.495, 3.548, 9.993], [7.867, 2.301, 6.777], [8.279, 9.181, 8.802], [9.19, 0.723, 5.037], [6.716, 6.516, 8.553], [3.444, 5.372, 5.595], [4.472, 10.071, 8.229], [1.948, 3.514, 6.595], [6.95, 0.04, 11.677], [4.323, 0.218, 9.691], [2.856, 9.693, 5.825], [7.124, 7.881, 13.224], [8.206, 2.439, 11.104], [3.305, 5.72, 8.84], [5.948, 8.098, 10.723], [4.689, 1.887, 13.222], [8.104, 3.951, 8.796], [0.556, 2.949, 8.787], [3.469, 4.04, 6.545], [1.986, 10.522, 10.573], [7.447, 10.14, 6.572], [0.246, 6.588, 15.735], [5.582, 4.631, 12.148], [7.67, 0.349, 15.748], [1.063, 4.124, 12.991], [2.052, 5.432, 13.01], [3.98, 4.497, 8.05], [5.157, 0.792, 7.403], [0.302, 8.65, 9.799], [9.3, 0.092, 10.688], [3.239, 1.02, 10.584], [7.414, 4.981, 6.509], [9.244, 9.079, 10.099], [8.587, 7.947, 11.057], [9.478, 3.869, 18.404], [2.55, 3.259, 16.524], [0.94, 8.367, 16.269], [5.065, 10.084, 16.292], [6.058, 5.217, 16.319], [7.68, 10.284, 18.68], [6.133, 2.612, 16.202], [2.653, 2.647, 20.273], [6.262, 2.095, 20.232], [9.475, 2.557, 20.252], [2.656, 9.37, 23.908], [7.529, 4.867, 18.815], [2.654, 2.685, 22.383], [6.147, 8.943, 17.747], [6.153, 7.934, 22.388], [3.67, 9.123, 15.136], [4.404, 6.531, 21.902], [2.26, 5.553, 18.976], [9.656, 9.366, 23.913], [7.904, 9.053, 22.096], [2.653, 1.309, 23.855], [9.896, 5.458, 19.53], [4.433, 6.814, 14.369], [4.406, 0.02, 23.48], [2.824, 3.687, 18.424], [4.282, 6.643, 19.618], [2.654, 6.56, 23.858], [0.904, 9.053, 22.092], [0.907, 6.532, 21.901], [4.476, 2.385, 18.275], [0.904, 3.803, 22.09], [6.154, 2.686, 22.383], [7.905, 0.019, 23.481], [2.652, 4.118, 23.909], [7.903, 6.533, 21.902], [0.797, 2.884, 18.461], [4.403, 1.282, 21.899], [7.905, 5.269, 23.481], [0.907, 1.281, 21.897], [9.655, 2.685, 22.382], [9.577, 7.894, 20.281], [6.156, 4.114, 23.912], [2.681, 7.747, 20.302], [4.404, 5.269, 23.483], [7.906, 1.281, 21.898], [6.09, 3.8, 17.807], [0.905, 5.269, 23.48], [9.655, 6.556, 23.855], [7.993, 6.575, 19.754], [4.405, 3.804, 22.094], [9.831, 0.124, 19.7], [9.655, 7.935, 22.387], [0.517, 8.061, 18.236], [4.408, 9.056, 22.091], [9.654, 1.305, 23.851], [9.539, 4.446, 16.554], [2.656, 7.936, 22.385], [0.941, 6.82, 19.743], [0.905, 0.02, 23.479], [5.213, 10.01, 19.166], [4.248, 1.034, 19.723], [6.509, 7.972, 15.876], [6.154, 9.363, 23.917], [2.842, 8.019, 16.473], [9.655, 4.116, 23.91], [9.905, 9.822, 16.919], [2.023, 1.88, 15.278], [7.994, 7.881, 18.216], [0.945, 1.368, 19.794], [6.156, 1.304, 23.85], [7.905, 3.804, 22.093], [6.152, 6.555, 23.858], [8.335, 6.018, 14.785], [4.886, 7.522, 18.042], [3.259, 6.853, 12.828], [6.663, 5.41, 13.055], [4.645, 4.792, 18.858], [6.408, 6.418, 14.964], [4.416, 5.74, 11.915], [10.465, 1.631, 15.519], [2.046, 10.274, 15.456], [7.939, 2.454, 18.2], [6.157, 1.333, 13.646], [10.1, 9.012, 14.599], [10.081, 6.936, 12.921], [1.805, 2.819, 13.588], [9.4, 9.182, 18.551], [6.1, 9.018, 12.251], [9.348, 0.302, 15.002], [1.883, 7.968, 14.014], [10.332, 4.474, 13.999], [5.954, 1.078, 15.458], [0.544, 9.349, 12.266], [8.371, 6.617, 12.285], [2.43, 0.293, 19.234], [3.971, 1.448, 14.635], [6.17, 7.332, 20.286], [7.946, 1.329, 19.724]]}, "run_times": ["melt and quench of 2 cells with the learned potential PET-MAD, 64 runs (170 atoms): 3,146 to 6,176 s each on 4 vCPUs (AMD EPYC, Intel Xeon).", "r²SCAN relaxation, 128 runs (170 atoms): 121 to 944 s each on 16 vCPUs (AMD EPYC, Intel Xeon).", "HSE06 single point, 4 runs (170 atoms): 525 to 1,645 s each on 16 vCPUs (AMD EPYC, Intel Xeon)."]}